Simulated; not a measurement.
{"formula": "La2NiZrS5", "space_group": "Cmc2_1", "property": "plasma frequency and Fermi velocity", "method": {"name": "r²SCAN", "program": "The DFT code and BoltzTraP2 26.3.1", "known_error": "In our tests on 28 metals, its plasma frequencies missed the measured ones by 13% in the median and were mostly too high, most of all in the magnets Fe and FeSn, at 1.7 and 2.6 times the measured."}, "notes": ["BoltzTraP2 interpolated the bands from 740 irreducible k-points. The sums over the Fermi surface are at 300 K, without spin–orbit coupling. The plasma frequency is Drude's, unscreened. All electrons are taken to have one mean free path λ, which isn't calculated. Correlations that make electrons heavier are left out."], "caution": "Some of these results are doubtful; see the notes after them.", "structure": {"cell": {"a": 3.848, "b": 16.507, "c": 11.798}, "sites": [["La", "4a", 0, 0.118, 0], ["La", "4a", 0, 0.1193, 0.3596], ["Ni", "4a", 0, 0.4324, 0.0939], ["Zr", "4a", 0, 0.1774, 0.6802], ["S", "4a", 0, 0.0287, 0.6864], ["S", "4a", 0, 0.3034, 0.3361], ["S", "4a", 0, 0.3064, 0.0305], ["S", "4a", 0, 0.3415, 0.6802], ["S", "4a", 0, 0.5001, 0.9298]], "relaxed_in": "r²SCAN", "starting_structure": "a calculated one from the Alexandria database"}, "values": {"plasma_frequency_eV": 0.37, "rms_fermi_velocity_1e5_m_per_s": 1.54, "resistivity_times_mean_free_path_1e-16_ohm_m2": 611, "lowest_plasma_frequency_eV": 0.29, "highest_plasma_frequency_eV": 0.47, "resistivity_times_mean_free_path_along_best_axis_1e-16_ohm_m2": 409, "resistivity_times_mean_free_path_along_worst_axis_1e-16_ohm_m2": 896}, "ground_state": {"method": "r²SCAN", "program": "dft", "energy_above_hull_meV_per_atom": 38, "magnetic_order": "none"}, "notes_on_the_results": {"notes": ["The plasma frequency is 0.47 eV along a, 0.33 along c and 0.29 along b, with a root mean square of 0.37. On their own k-mesh, these sums have 0.046 states per eV and atom at the Fermi level.", "The resistivity times λ is 409 × 10⁻¹⁶ Ω m² along a, 740 along c and 896 along b, with a harmonic mean of 611.", "In this method it has few carriers, whose number rests on a slight overlap of the bands, so these figures are only rough.", "The remaining notes are on the crystal's structure and ground state.", "The ground state's bands, in r²SCAN, touch or overlap only slightly, and that functional can close a real gap."]}, "run_times": {"this_property": ["r²SCAN single point with band energies, 7 runs (18 atoms, 120 k-points): from 21 s (bands at 50 k-points) to 1.7 min (bands at 740 k-points) on 16 vCPUs (AMD EPYC), summing to 6.1 min.", "BoltzTraP2, band interpolation and Boltzmann transport, 4 runs (18 atoms, 8 bands): from 2 s (50 irreducible k-points) to 4 s (740 irreducible k-points) on 4 vCPUs (Intel Xeon), summing to 10 s.", "Together these used 99 vCPU-minutes."]}}